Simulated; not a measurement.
{"formula": "HfAu5", "space_group": "C2/m", "property": "Bader charges", "method": {"name": "r²SCAN, with Bader's analysis of the density", "program": "our DFT code", "known_error": "In our tests on over 100 crystals, our DFT code's and VASP's mean charges of an element differed by 0.01 e in the median, and by about 0.3 e at most, in perchlorates, where our DFT code's match a calculation with all the electrons."}, "notes": ["Sites are numbered by element in the order of the structure's list, and are given only where an element's atoms differ by 0.05 e or more.", "A Bader charge is not an oxidation state: in a salt it's usually smaller, and in an alloy it also counts how the atoms share the space.", "Our own script averages the atoms' charges, and gives any maximum of the density on a bond between two like atoms of a non-metal or metalloid to those atoms.", "Electrons between the atoms, as in an electride, count as an atom's unless the density has a maximum there.", "The values leave out spin–orbit coupling."], "values": {"mean_charges_e": {"Hf": 1.97, "Au": -0.39}, "charges_of_unlike_sites_e": {"Au1": -0.24, "Au2": -0.48, "Au3": -0.38}, "mean_basin_volumes_Å3": {"Hf": 12.6, "Au": 19.1}}, "structure": {"cell": {"a": 9.264, "b": 3.925, "c": 6.234, "beta": 107.13}, "sites": [["Hf", "2a", 0, 0, 0], ["Au", "2c", 0, 0, 0.5], ["Au", "4i", 0.3296, 0, 0.1627], ["Au", "4i", 0.3438, 0, 0.6743]], "relaxed_in": "r²SCAN", "starting_structure": "a calculated one from the Alexandria database"}, "ground_state": {"method": "r²SCAN", "program": "our DFT code", "energy_above_hull_meV_per_atom": 64, "magnetic_order": "none"}, "run_times": {"this_property": ["Our DFT code, r²SCAN single point with Bader charges (6 atoms, 972 k-points): 13 s on 16 vCPUs (AMD EPYC)."]}}